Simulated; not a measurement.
{"formula": "Rb2LiFeF6", "space_group": "Fm-3m", "property": "lattice thermal conductivity", "of": {"temperature_K": 600}, "method": {"name": "the phonons' Boltzmann equation with three-phonon, four-phonon and isotope scattering but none by spins, and wave-like tunnelling between branches, on forces from r²SCAN+U", "program": "The DFT code, phono3py 4.13 and FourPhonon 1.3, with our own scripts for the force constants", "known_error": "In our tests near 300 K, some in PBEsol, crystals that were too anharmonic for this method or had imaginary modes came out at 0.3 to 4 times the measured value."}, "notes": ["The crystal is taken as perfectly ordered, and any mixing of its elements on one kind of site, as in a solid solution, would usually lower the conductivity, and greatly if their masses differ widely.", "Wavevectors q are in the reciprocal axes of the conventional cell.", "The remaining notes are on the crystal's structure and ground state.", "In our tests on five chlorides and bromides, the gap in r²SCAN with a U was up to 1.5 eV too narrow. We have tested no fluoride, whose gap may be several eV too narrow.", "r²SCAN+U can choose the wrong magnetic order, or give one to a crystal that really has none."], "caution": "Some of these results are doubtful; see the notes after them.", "structure": {"cell": {"a": 8.202}, "sites": [["Rb", "8c", 0.25, 0.25, 0.25], ["Li", "4a", 0, 0, 0], ["Fe", "4b", 0.5, 0.5, 0.5], ["F", "24e", 0.2614, 0, 0]], "relaxed_in": "r²SCAN+U (U = 2.5 eV on Fe)", "starting_structure": "a calculated one from the Materials Cloud three-dimensional crystals database, as copied in the data set Massive Atomic Diversity"}, "values": {"conductivity_W_per_m_K": null}, "ground_state": {"method": "r²SCAN+U", "program": "dft", "energy_above_hull_meV_per_atom": 0, "magnetic_order": "antiferromagnetic"}, "notes_on_the_results": {"notes": ["The conductivity isn't settled, since in displacements as large as thermal motion's at 600 K the cubic forces are 37.8% of the harmonic ones, and we trust force constants of the lattice at rest only up to 30%. The fitted force constants give no imaginary phonon.", "Its phonons' widths are on average 47.5% of their frequencies, counting none as over 100%, where we trust this perturbation theory only up to 8%. Without four-phonon scattering, whose calculated rates are unsure once they are so high, the mean width would be 13.4%. The solution itself came to 0.74 W/(m K), as a mean over directions. That and the figures below may be far off, and count as no values. In our tests, crystals that were too anharmonic mostly came out at 0.4 to 0.9 times their measured conductivities, but CuI at 4 times. The force constants were fitted to the forces in 26 randomly displaced supercells, with Born charges found by perturbation theory with PBEsol+U, on the crystal as relaxed in that, with a U of 3.5 eV on Fe.", "The forces are those of the antiferromagnetic state that was calculated, at 0 K. Its spins then have less symmetry than the crystal, so the fit averages the force constants over their domains, and misses the harmonic forces by 0.5%. Heat that the spins carry is left out, and so is their scattering of phonons. That scattering would lower the lattice's part, above all where the spins are disordered. In our test at 300 K, MnF₂, MnO and MnTe, and NiO and Fe₂O₃ with a U, came out at 0.7 to 1.4 times their measured conductivities, but Cr₂O₃ at 3.4 times.", "The heat capacity is 2.91 MJ/(m³ K). In displacements as large as classical thermal motion's, the cubic forces are 38% of the harmonic ones. The strongest bonds set that figure, which says little of a loosely held atom. Over all the modes, most of which carry little heat, the phonons' widths are on average 47.5% of their frequencies, and would be 13.4% without four-phonon scattering. Four-phonon collisions make 52% of the scattering of those that carry the heat.", "Half of the heat is carried by phonons below 57 cm⁻¹, and nine tenths below 442, in a spectrum that reaches 514. Half is carried by free paths of over 0.68 nm, in modes that hold 1.4% of the heat capacity. Half is carried by phonons that are faster than 2.6 km/s, and half by those that live longer than 0.30 ps. These medians follow whichever modes still carry the heat, so more scattering can raise them.", "By frequency, in steps of 50 cm⁻¹ from zero, the shares of the heat are 43, 17, 4, 3, 0, 3, 4, 8, 11 and 5%, with 1% above 500. By branch, counted from the lowest at each wavevector, the first 6 carry 16, 25, 17, 1, 2 and 2%, and the other 24 together 38%.", "These are the 8 modes with the largest shares of the heat on this mesh of 729 wavevectors, each with its number of equivalent wavevectors, its frequency, speed and lifetime, and their joint share: branch 3 at q = (1/9, 1/9, 1/9), ×8, 38 cm⁻¹, 4.7 km/s, 1.6 ps, 8.2%; branch 2 at q = (1/3, 1/9, 1/9), ×24, 41 cm⁻¹, 2.6 km/s, 1.9 ps, 6.5%; branch 2 at q = (2/9, 0, 0), ×6, 27 cm⁻¹, 2.9 km/s, 4.6 ps, 6.3%; branch 1 at q = (2/9, 0, 0), ×6, 27 cm⁻¹, 2.9 km/s, 4.6 ps, 6.3%; branch 2 at q = (2/9, 2/9, 0), ×12, 38 cm⁻¹, 2.8 km/s, 1.9 ps, 4.0%; branch 3 at q = (2/9, 2/9, 0), ×12, 57 cm⁻¹, 4.1 km/s, 0.56 ps, 2.5%; branch 1 at q = (1/9, 1/9, 1/9), ×8, 17 cm⁻¹, 2.1 km/s, 2.2 ps, 2.3%; branch 2 at q = (1/9, 1/9, 1/9), ×8, 17 cm⁻¹, 2.1 km/s, 2.2 ps, 2.3%. The modes nearest Γ also stand for the longer waves that the mesh misses, so their shares, and those of the lowest frequencies, depend on the mesh. The four-phonon rates are sampled at random, so the lifetime and share of a mode that is scattered mostly that way can be far off.", "It would be 50% higher without four-phonon scattering, the same with one isotope of each element, and the same by relaxation times, which treat every collision as resisting the flow. Tunnelling between modes gives 65% of it, or 0.48 W/(m K), which is left out of the shares of the heat above. Our own correction for the longest sound waves, which phono3py's mesh samples poorly, gives 4% of the conductivity. In grains of 100 nm, whose walls scatter every phonon, it is 0.73 W/(m K), or 99% as much. That includes 0.48 W/(m K) of tunnelling, which was calculated again with the walls' scattering added to the modes' widths. Of the heat in those grains, tunnelling aside, half is carried below 64 cm⁻¹ and nine tenths below 442, and the lowest three branches carry 56%. Tunnelling isn't calculated again for the mean values without four-phonon scattering and with one isotope of each element, but is held at 0.48 W/(m K).", "By the fitted force constants, the lowest optical mode at Γ is 108 cm⁻¹, with 99% of its kinetic energy on Rb; and the lowest mode of the waves that double the cell, at L, is 62 cm⁻¹, moving the atoms mostly across the wavevector, with 51% of its kinetic energy on Rb, 31% on F and 18% on Fe. A mode can be low because its atoms are heavy, so these shares needn't show which atom is held most loosely.", "At 600 K its phonons are strongly damped. Heat then also shifts their frequencies, which is left out, and can change the value by a third or more.", "A separate calculation of its harmonic spectrum, by frozen waves, found no imaginary mode at its own wavevectors."]}, "run_times": {"this_property": ["Drawing of randomly displaced supercells: 1 s on 4 vCPUs (AMD EPYC).", "r²SCAN+U single point, 30 runs (spin-polarised): from 14 s (60 atoms, 6 k-points) to 52 s (100 atoms, 6 k-points) on 16 vCPUs, summing to 13 min.", "PBEsol+U single point, 2 runs (20 atoms, spin-polarised): 11 s (36 k-points) and 19 s (150 k-points) on 4 vCPUs (AMD EPYC).", "PBEsol+U relaxation (20 atoms, 36 k-points, spin-polarised, 5 steps): 18 s on 4 vCPUs (AMD EPYC).", "PBEsol+U single point with band energies, 2 runs (20 atoms, 150 k-points, spin-polarised): 9 s (bands at 23 k-points) and 18 s (bands at 65 k-points) on 16 vCPUs (AMD EPYC).", "PBEsol+U DFPT permittivity and Born charges with their ground state (20 atoms, 36 k-points, further k-points of its own for the field's response, spin-polarised): 17 s on 16 vCPUs (AMD EPYC).", "phono3py and FourPhonon, phonon Boltzmann transport with three-phonon scattering and randomly sampled four-phonon processes, after a fit of force constants to given forces (10 atoms, 729 three-phonon q-points): 45 s on 16 vCPUs (AMD EPYC).", "Together these used 4.0 vCPU-hours."]}}